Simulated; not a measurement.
{"material": "amorphous SiO₂/largely crystalline HfO₂ with an oxide layer of 75% Ta and 25% Gd", "family": "dipole layers between amorphous silica and largely crystalline hafnia", "design": {"dopant": "Gd", "codopant": "Ta", "share": 75}, "added_cations_1e14_per_cm2": {"Gd": 1.81, "Ta": 5.44}, "method": "Learned potentials made this structure. NEP89 quenched the two films, and PET-MAD relaxed them, and then, with every mass set to 25 u, melted the middle of the stack at 5000 K, held it at 3200 K for 4.5 ps, cooled it to 1400 K in 9 ps and then to 100 K, and relaxed it. r²SCAN in VASP at 420 eV (PAW, Γ point, dipole correction) then relaxed it for up to 12 steps, towards 0.12 eV/Å. Atoms tagged 0 stayed where the potentials put them, and those tagged 2 moved as one body. A threshold shift is the vacuum step of a blank, which is the same stack with a layer of HfO₂, less this stack's. The learned potential is poor for open 4f shells, so it melted Y in place of Gd, and only the DFT relaxation tells the two apart. There Gd is trivalent, with its 4f electrons held in the core, so their levels are left out of the gap. Our DFT code has no PAW file of Eu, Gd or Yb with 4f in the core, so VASP calculated these cells. The undoped ones are our DFT code's.", "check_against_measurements": "This method missed its check: for six elements, differences between mean shifts were 0.32 V off, where 0.25 was allowed and predicting no change gives 0.44. That supports a large change's direction, and not its size. The other quantities are unchecked. Measured with Gd alone, in other stacks: about −0.35 V from a cap of unknown dose, though +0.11 V without the gate's silicon overlayer (Caraveo-Frescas et al., Applied Physics Letters, 2012).", "limits": "There is no silicon channel, gate metal or fixed charge, and the layer was put at the interface by hand. The potentials have no explicit long-range electrostatics. PET-MAD's energies favour large dipoles more than r²SCAN's do, so it probably exaggerates differences between layers. The slab's free faces can set its gap. The melt's height is fixed by an assumed volume for each oxide, which the added thickness mostly repeats.", "note": "This is one small glass. Its step scatters from glass to glass by 0.6 to 1.2 V, depending on the layer, so only the mean of many is a prediction. A state's shares are of its weight inside VASP's PAW spheres, and another division would give other shares.", "zero_of_the_shifts": "The blank only adds HfO₂ to HfO₂, which should shift nothing, yet its vacuum step lies 0.26 ± 0.05 V from that of the stack with no layer, for an unknown cause. So the zero of these shifts is unsure by about that much, and those from the blank were mostly more negative than the measured ones. This layer's mean shift is negative from the blank and positive from the stack with no layer, so the calculation doesn't show which way it moves a threshold.", "threshold_shift_of_all_cells_V": {"mean": -0.2, "standard_error": 0.069, "cells": 125, "mean_from_the_stack_with_no_layer": 0.067}, "r2SCAN": {"vacuum_step_hafnia_less_silica_eV": -2.648, "slab_gap_eV": 3.967, "highest_filled_state_shares": {"O": 0.97, "Si": 0.0, "Hf": 0.0, "Ta": 0.0, "Gd": 0.02}, "lowest_empty_state_shares": {"O": 0.15, "Si": 0.0, "Hf": 0.69, "Ta": 0.15, "Gd": 0.0}, "threshold_shift_V": 0.79, "largest_force_left_eV_per_angstrom": 0.283, "dopants": {"Gd": {"effective_coordination_number": 4.62, "oxygen_bond_angstrom": 2.214, "share_of_its_oxygens_on_Si": 0.44, "share_of_its_oxygens_on_Hf": 0.44}, "Ta": {"effective_coordination_number": 5.17, "oxygen_bond_angstrom": 1.968, "share_of_its_oxygens_on_Si": 0.24, "share_of_its_oxygens_on_Hf": 0.62}}, "Si_O_Si_bridges": 42, "oxygens_on_one_Si": 12, "O_O_bonds": 0}, "structure_from_the_learned_potentials": {"cell_angstrom": [10.5, 10.5, 30.0], "elements": "O O Si O Si O O O O O Si Si O O O O O O O Si O O Si O O O O O Si O O O O Si O Si O Si O O Si O O O Si O O O Si O Si Si Si Si Si O O O O O O O O O Si Si Si Si O Si O Si Hf O O O Hf Hf O O O O O O Hf Hf O O O O O O O O O O O O O O O Hf Hf O O Hf Hf O O Hf Hf O O O Hf O O Hf Hf Hf O Hf O O O O O Hf O O Hf Hf O Hf O O O O Hf Hf O O Hf Hf O O O Ta Ta O O Ta O O O Ta O Gd O Gd O O O O O Ta O Ta O O", "tags": "00010011011110000011101100110101000001010110010010111111110011111000000011221221212122212111122122222211211112222122112211212112221121111212111211111111111111111111111111", "positions_angstrom": [[3.497, 2.172, 6.469], [4.709, 10.22, 8.796], [0.591, 2.062, 8.831], [7.457, 2.599, 9.386], [2.102, 1.363, 6.479], [1.678, 7.81, 5.371], [0.94, 2.01, 10.416], [3.095, 3.312, 11.528], [9.574, 1.588, 8.487], [8.24, 0.528, 10.811], [7.008, 4.031, 9.944], [9.73, 5.02, 11.459], [5.709, 4.007, 10.937], [1.025, 2.388, 5.814], [9.637, 4.157, 6.562], [4.038, 8.484, 6.023], [7.383, 0.137, 8.438], [5.687, 0.768, 6.629], [4.85, 7.751, 11.08], [4.23, 4.48, 11.39], [10.437, 5.856, 10.232], [10.448, 8.305, 9.104], [4.634, 1.006, 9.794], [8.279, 4.552, 10.814], [1.365, 6.654, 7.752], [8.922, 6.267, 8.183], [8.442, 7.564, 10.491], [2.367, 7.824, 10.016], [2.509, 8.99, 6.129], [1.451, 9.172, 13.686], [2.26, 10.498, 5.604], [3.222, 0.893, 10.556], [4.19, 7.248, 8.4], [8.236, 1.189, 9.306], [9.948, 6.637, 5.836], [6.011, 10.142, 7.77], [7.526, 5.428, 6.142], [3.833, 7.122, 9.982], [5.747, 3.474, 6.544], [6.293, 9.534, 12.32], [4.978, 2.168, 7.084], [9.428, 6.186, 12.577], [9.313, 8.818, 12.662], [4.911, 2.234, 8.727], [9.001, 5.64, 6.691], [7.07, 7.152, 12.599], [5.216, 6.1, 6.504], [1.629, 1.094, 8.028], [7.912, 1.49, 20.164], [0.963, 3.523, 8.191], [5.718, 8.025, 12.445], [9.553, 6.992, 9.467], [6.934, 0.477, 11.855], [2.267, 1.902, 11.366], [8.567, 7.471, 12.115], [3.682, 5.549, 10.319], [4.297, 5.158, 12.868], [8.612, 7.763, 17.664], [6.573, 4.87, 8.597], [2.074, 9.091, 7.682], [5.73, 1.11, 10.955], [1.959, 1.497, 12.935], [10.296, 0.324, 14.284], [7.308, 1.266, 13.182], [10.336, 9.202, 13.857], [6.244, 4.941, 6.99], [4.938, 7.596, 7.032], [1.471, 7.997, 8.677], [6.199, 8.6, 7.304], [1.042, 6.544, 6.153], [1.518, 5.007, 5.869], [0.704, 3.779, 6.589], [2.849, 9.2, 20.475], [4.599, 10.459, 20.952], [6.258, 6.542, 22.813], [9.758, 4.02, 22.624], [6.24, 3.794, 20.598], [8.008, 5.427, 23.106], [8.004, 9.306, 24.559], [6.121, 4.865, 18.856], [6.258, 4.018, 22.622], [7.886, 5.2, 20.863], [2.758, 6.542, 22.815], [1.486, 7.777, 20.163], [4.507, 5.428, 23.105], [1.006, 0.18, 23.091], [8.011, 6.867, 24.626], [7.732, 0.07, 20.883], [9.757, 1.299, 22.805], [5.838, 10.105, 18.845], [7.939, 8.202, 20.501], [7.626, 2.831, 16.498], [4.446, 5.366, 17.011], [4.505, 9.307, 24.563], [4.508, 6.867, 24.629], [1.014, 5.029, 20.916], [6.255, 9.27, 22.61], [4.506, 4.053, 24.575], [9.758, 6.545, 22.804], [4.506, 1.612, 24.62], [9.758, 9.273, 22.608], [6.258, 8.017, 24.196], [2.947, 3.85, 16.998], [9.404, 1.731, 19.623], [2.758, 9.268, 22.609], [9.705, 3.731, 16.943], [9.842, 3.592, 20.638], [2.812, 0.05, 18.943], [9.811, 6.895, 19.778], [1.007, 5.428, 23.104], [9.758, 8.015, 24.191], [1.008, 4.054, 24.576], [1.007, 1.611, 24.622], [2.157, 2.044, 15.591], [2.758, 8.016, 24.196], [2.757, 1.294, 22.804], [0.948, 7.542, 17.406], [4.576, 1.292, 19.003], [9.758, 2.761, 24.204], [6.257, 2.76, 24.202], [3.015, 7.059, 15.459], [4.556, 6.352, 19.092], [8.006, 4.053, 24.578], [7.964, 2.718, 21.251], [2.756, 4.018, 22.62], [4.538, 5.18, 20.906], [0.101, 2.091, 17.502], [4.506, 0.178, 23.09], [1.003, 6.866, 24.626], [6.257, 1.295, 22.808], [10.019, 8.754, 20.481], [0.925, 1.111, 19.007], [8.007, 1.611, 24.624], [2.715, 3.75, 20.489], [1.074, 2.499, 20.583], [9.878, 8.312, 15.135], [3.344, 9.873, 15.53], [1.006, 9.306, 24.562], [0.895, 6.085, 18.866], [8.007, 0.181, 23.09], [3.015, 4.459, 14.989], [4.466, 2.636, 20.526], [7.98, 6.385, 19.05], [2.757, 2.76, 24.2], [1.105, 9.911, 16.443], [4.5, 7.923, 20.589], [3.538, 7.928, 18.123], [1.886, 0.331, 14.804], [4.372, 5.841, 14.64], [8.53, 10.391, 16.442], [0.166, 3.963, 12.169], [6.168, 9.031, 20.324], [1.022, 10.287, 20.95], [6.635, 2.058, 19.331], [2.782, 5.14, 18.962], [2.529, 8.381, 16.625], [4.911, 2.778, 17.379], [1.27, 3.496, 13.916], [10.235, 9.799, 18.769], [8.482, 1.474, 14.904], [9.806, 4.603, 18.92], [5.979, 4.89, 15.148], [1.06, 4.711, 17.074], [6.238, 7.444, 18.965], [4.916, 7.521, 13.779], [6.333, 4.163, 16.888], [9.915, 3.279, 15.028], [9.663, 9.055, 16.905], [7.967, 5.177, 17.265], [2.665, 2.527, 18.638]]}, "structure_after_r2SCAN": {"cell_angstrom": [10.5, 10.5, 30.0], "elements": "O O Si O Si O O O O O Si Si O O O O O O O Si O O Si O O O O O Si O O O O Si O Si O Si O O Si O O O Si O O O Si O Si Si Si Si Si O O O O O O O O O Si Si Si Si O Si O Si Hf O O O Hf Hf O O O O O O Hf Hf O O O O O O O O O O O O O O O Hf Hf O O Hf Hf O O Hf Hf O O O Hf O O Hf Hf Hf O Hf O O O O O Hf O O Hf Hf O Hf O O O O Hf Hf O O Hf Hf O O O Ta Ta O O Ta O O O Ta O Gd O Gd O O O O O Ta O Ta O O", "tags": "00010011011110000011101100110101000001010110010010111111110011111000000011221221212122212111122122222211211112222122112211212112221121111212111211111111111111111111111111", "positions_angstrom": [[3.497, 2.172, 6.469], [4.709, 10.22, 8.796], [0.591, 2.062, 8.831], [7.468, 2.608, 9.436], [2.102, 1.363, 6.479], [1.678, 7.81, 5.371], [0.916, 1.999, 10.411], [3.025, 3.382, 11.494], [9.574, 1.588, 8.487], [8.232, 0.519, 10.804], [6.938, 4.033, 9.945], [9.614, 5.066, 11.39], [5.634, 4.009, 10.941], [1.025, 2.388, 5.814], [9.637, 4.157, 6.562], [4.038, 8.484, 6.023], [7.383, 0.137, 8.438], [5.687, 0.768, 6.629], [4.86, 7.775, 11.047], [4.168, 4.539, 11.359], [10.398, 5.886, 10.217], [10.448, 8.305, 9.104], [4.604, 1.013, 9.772], [8.144, 4.67, 10.81], [1.365, 6.654, 7.752], [8.922, 6.267, 8.183], [8.377, 7.567, 10.445], [2.364, 7.864, 10.022], [2.509, 8.99, 6.129], [1.358, 9.363, 13.68], [2.26, 10.498, 5.604], [3.211, 0.929, 10.57], [4.19, 7.248, 8.4], [8.236, 1.189, 9.306], [9.948, 6.637, 5.836], [6.011, 10.142, 7.77], [7.526, 5.428, 6.142], [3.822, 7.154, 9.965], [5.747, 3.474, 6.544], [6.277, 9.608, 12.297], [4.978, 2.168, 7.084], [9.396, 6.231, 12.542], [9.321, 8.904, 12.469], [4.911, 2.234, 8.727], [9.001, 5.64, 6.691], [7.053, 7.251, 12.618], [5.216, 6.1, 6.504], [1.629, 1.094, 8.028], [7.554, 1.766, 19.878], [0.963, 3.523, 8.191], [5.7, 8.11, 12.407], [9.524, 7.021, 9.445], [6.901, 0.53, 11.795], [2.245, 1.956, 11.334], [8.537, 7.526, 12.066], [3.646, 5.578, 10.257], [4.167, 5.309, 12.796], [8.258, 7.984, 17.409], [6.573, 4.87, 8.597], [2.074, 9.091, 7.682], [5.706, 1.137, 10.906], [1.912, 1.611, 12.91], [10.156, 0.536, 14.081], [7.199, 1.413, 13.071], [10.234, 9.403, 13.697], [6.244, 4.941, 6.99], [4.938, 7.596, 7.032], [1.471, 7.997, 8.677], [6.199, 8.6, 7.304], [1.042, 6.544, 6.153], [1.518, 5.007, 5.869], [0.704, 3.779, 6.589], [2.518, 9.451, 20.19], [4.222, 10.748, 20.678], [5.905, 6.822, 22.523], [9.405, 4.299, 22.333], [5.889, 4.056, 20.337], [7.655, 5.707, 22.815], [7.651, 9.586, 24.269], [5.797, 5.144, 18.633], [5.905, 4.298, 22.331], [7.543, 5.472, 20.615], [2.405, 6.822, 22.524], [1.141, 8.031, 19.962], [4.154, 5.708, 22.815], [0.653, 0.46, 22.801], [7.658, 7.147, 24.335], [7.332, 0.363, 20.618], [9.404, 1.579, 22.515], [5.462, 10.374, 18.577], [7.63, 8.493, 20.216], [7.388, 3.068, 16.362], [4.184, 5.655, 16.778], [4.152, 9.587, 24.273], [4.155, 7.146, 24.338], [0.679, 5.285, 20.649], [5.902, 9.55, 22.319], [4.153, 4.333, 24.284], [9.405, 6.825, 22.513], [4.152, 1.891, 24.33], [9.405, 9.553, 22.317], [5.905, 8.297, 23.905], [2.642, 4.103, 16.802], [9.06, 1.982, 19.378], [2.405, 9.548, 22.319], [9.406, 4.042, 16.714], [9.494, 3.844, 20.373], [2.465, 0.311, 18.679], [9.483, 7.151, 19.514], [0.654, 5.707, 22.814], [9.405, 8.295, 23.9], [0.655, 4.334, 24.286], [0.654, 1.891, 24.332], [1.92, 2.333, 15.518], [2.405, 8.296, 23.906], [2.404, 1.574, 22.513], [0.628, 7.796, 17.214], [4.207, 1.552, 18.758], [9.405, 3.041, 23.913], [5.904, 3.04, 23.911], [2.771, 7.332, 15.294], [4.235, 6.622, 18.884], [7.653, 4.333, 24.287], [7.61, 2.992, 20.971], [2.403, 4.298, 22.33], [4.208, 5.454, 20.661], [-0.255, 2.365, 17.266], [4.153, 0.458, 22.799], [0.65, 7.146, 24.335], [5.904, 1.574, 22.517], [9.713, 8.997, 20.229], [0.571, 1.361, 18.74], [7.654, 1.891, 24.333], [2.363, 3.991, 20.226], [0.717, 2.761, 20.317], [9.671, 8.54, 14.951], [3.149, 10.165, 15.514], [0.653, 9.586, 24.272], [0.577, 6.334, 18.647], [7.654, 0.461, 22.8], [2.745, 4.735, 14.852], [4.12, 2.92, 20.263], [7.648, 6.665, 18.81], [2.404, 3.04, 23.909], [0.826, 10.188, 16.319], [4.176, 8.196, 20.371], [3.172, 8.19, 18.005], [1.714, 0.6, 14.706], [4.166, 6.068, 14.548], [8.238, 10.6, 16.272], [-0.023, 3.904, 11.997], [5.836, 9.306, 20.053], [0.694, 10.554, 20.682], [6.273, 2.341, 19.056], [2.49, 5.388, 18.72], [2.237, 8.648, 16.449], [4.556, 3.048, 17.19], [1.083, 3.714, 13.764], [9.898, 10.04, 18.554], [8.33, 1.7, 14.78], [9.492, 4.859, 18.688], [5.774, 5.059, 14.979], [0.761, 4.988, 16.884], [5.901, 7.71, 18.739], [4.832, 7.704, 13.736], [6.066, 4.375, 16.716], [9.677, 3.588, 14.829], [9.376, 9.26, 16.711], [7.674, 5.44, 17.063], [2.311, 2.779, 18.422]]}, "run_times": ["melt and quench of 2 cells with the learned potential PET-MAD, 64 runs (170 atoms): 2,797 to 6,468 s each on 4 vCPUs (AMD EPYC, Intel Xeon).", "r²SCAN relaxation in VASP, 127 runs (170 atoms): 1,144 to 11,300 s each on 16 vCPUs (AMD EPYC, Intel Xeon).", "HSE06 single point in VASP, 4 runs (170 atoms): 1,618 to 2,633 s each on 16 vCPUs (AMD EPYC)."]}